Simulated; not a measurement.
{"formula": "SrMg2InSn2", "space_group": "P-3m1", "property": "Bader charges", "method": {"name": "r²SCAN, with Bader's analysis of the density", "program": "our DFT code", "known_error": "In our tests on over 100 crystals, our DFT code's and VASP's mean charges of an element differed by 0.01 e in the median, and by about 0.3 e at most, in perchlorates, where our DFT code's match a calculation with all the electrons."}, "notes": ["A Bader charge is not an oxidation state: in a salt it's usually smaller, and in an alloy it also counts how the atoms share the space.", "Our own script averages the atoms' charges, and gives any maximum of the density on a bond between two like atoms of a non-metal or metalloid to those atoms.", "Electrons between the atoms, as in an electride, count as an atom's unless the density has a maximum there.", "The values leave out spin–orbit coupling."], "values": {"mean_charges_e": {"Sr": 1.38, "Mg": 1.46, "In": -0.53, "Sn": -1.89}, "mean_basin_volumes_Å3": {"Sr": 21.8, "Mg": 8.2, "In": 30.4, "Sn": 48.0}}, "structure": {"cell": {"a": 4.936, "c": 7.797}, "sites": [["Sr", "1a", 0, 0, 0], ["Mg", "2d", "1/3", "2/3", 0.3518], ["In", "1b", 0, 0, 0.5], ["Sn", "2d", "1/3", "2/3", 0.7473]], "relaxed_in": "r²SCAN", "starting_structure": "a calculated one from the Alexandria database"}, "ground_state": {"method": "r²SCAN", "program": "our DFT code", "energy_above_hull_meV_per_atom": 84, "magnetic_order": "none"}, "run_times": {"this_property": ["Our DFT code, r²SCAN single point with Bader charges (6 atoms, 700 k-points): 14 s on 4 vCPUs (AMD EPYC)."]}}